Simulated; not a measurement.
{"formula": "Ac2MnInO6", "space_group": "C2/m", "property": "magnetic ground state among collinear orders", "method": {"name": "r²SCAN+U (U = 1.7 eV on Mn)", "program": "dft", "known_error": "On oxides and halides with a U in our tests, it told rightly whether a magnet has a net moment or is an antiferromagnet in 158 of 184, missed measured ordered moments by 0.3 μB on average, and gave an order to 10 of 11 that really have none."}, "notes": ["The moments are spins alone, and a site's is that within a sphere whose radius is about 0.4 of its atom's shortest bond.", "A label such as O1 counts that element's sites, in the structure's order.", "The values with spin–orbit coupling rest on a further run, with no atom moved and the spins started along c. All the others leave it out.", "In our tests on oxides, the gap in r²SCAN with a U missed measured ones by 0.5 eV on average, and was about as often too wide as too narrow."], "caution": "Some of these results are doubtful; see the notes after them.", "structure": {"cell": {"a": 10.086, "b": 5.643, "c": 5.76, "beta": 122.67}, "sites": [["Mn", "2a", 0, 0, 0], ["In", "2d", 0, 0.5, 0.5], ["Ac", "4i", 0.2546, 0, 0.765], ["O", "4i", 0.256, 0, 0.3387], ["O", "8j", 0.0476, 0.2398, 0.8142]], "relaxed_in": "r²SCAN+U (U = 1.7 eV on Mn)", "starting_structure": "a calculated one from the Alexandria database"}, "values": {"magnetic_order": "ferromagnetic", "kind_of_order_is_decided_in_this_method": true, "net_moment_μB_per_formula_unit": 4.0, "magnetisation_T": 0.34, "site_moments_μB": {"Mn": 3.35, "O1": 0.04}, "with_spin_orbit": {"sizes_of_spin_moments_μB": {"Mn": 3.35}, "net_spin_moment_μB_per_formula_unit": 4.0}, "without_it_on_the_same_k_points": {"sizes_of_spin_moments_μB": {"Mn": 3.35}, "net_spin_moment_μB_per_formula_unit": 4.0}, "list_of_orders": [{"order": "parallel spins", "energy_meV_per_magnetic_atom": 0}, {"order": "spins opposed in none of the Mn–Mn pairs at 5.64 Å, all at 5.76 Å and none at 5.78 Å", "energy_meV_per_magnetic_atom": 1.4}, {"order": "spins opposed in all of the Mn–Mn pairs at 5.64 Å, all at 5.76 Å and half at 5.78 Å", "energy_meV_per_magnetic_atom": 1.5}, {"order": "spins opposed in all of the Mn–Mn pairs at 5.64 Å, none at 5.76 Å and half at 5.78 Å", "energy_meV_per_magnetic_atom": 1.5}]}, "ground_state": {"method": "r²SCAN+U", "program": "dft", "energy_above_hull_meV_per_atom": 37}, "notes_on_the_results": {"notes": ["By their coarse meshes of k-points, the list's energies can be several meV off.", "This is the lowest state found from seven collinear starts. The list's distances and energies, per Mn, are from rougher runs with fewer k-points, on the structure relaxed from parallel spins. With the full k-points, and relaxed only where that promised a gain, the best other state lies 1.4 meV per Mn higher. The gap depends on the magnetic order: on the k-points of the final runs in r²SCAN+U, an order with opposed spins at +1.4 meV per Mn has a gap about 0.4 eV wider than the given order's. The list leaves out further states, from +1.6 up.", "The electrons with a U may settle in several states, and this is the lowest that a search found in this cell."]}}